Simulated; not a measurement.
{"formula": "NiRuTe4", "space_group": "P2_1/c", "property": "orbital make-up of the electronic states", "method": {"name": "r²SCAN, with Löwdin's projections of the states", "program": "our DFT code", "known_error": "In our tests on 61 crystals, our DFT code and VASP agreed within 0.05 eV on a centre and 1 point on a share nine times in ten, but another choice of orbitals often changes a share by 10 to 60% of itself, and typically moves a centre by 0.1 eV, or by 0.3 for an early metal's d and 0.7 for a metal's p."}, "notes": ["Our DFT code projects the states on free atoms' orbitals, made orthogonal by Löwdin's method, and our own script averages over energy, so counts and shares are approximate.", "A shell's centre is the mean energy of the middle 80% of its filled states, over all its element's atoms, and its marks are the means around their 10% and 90% points. Its count includes its share of the bonds, so a formally empty shell has one too.", "Energies are from the Fermi level, and states are counted down to −12 eV, or −17 for Te 5s and Te 5p. A shell may have gaps between its marks, so its centre is a mean and needn't be a level. Weight in a distant band can pull a mark far out, and the centre too.", "Densities of states are of both spins, and are converged to about 5%, except beside narrow peaks and in dips. Those at the Fermi level are averaged over about 0.1 eV, so beside a steep edge they take in its tail.", "The rest of the states lies in shells that aren't named, such as most elements' outer s, or in no orbital, as between the atoms. Most metals' empty p shells aren't projected on, so their neighbours' counts and shares take in part of that weight.", "These states are calculated without spin–orbit coupling, which would split Te 5p.", "The remaining notes are on the crystal's structure and ground state.", "r²SCAN can give a metal moments that are too large, or that the real one lacks, and can choose the wrong order."], "caution": "Some of these results are doubtful; see the notes after them.", "structure": {"cell": {"a": 6.482, "b": 6.491, "c": 6.48, "beta": 90.31}, "sites": [["Ni", "2a", 0, 0, 0], ["Ru", "2d", 0.5, 0, 0.5], ["Te", "4e", 0.1285, 0.1243, 0.3775], ["Te", "4e", 0.3785, 0.6287, 0.3704]], "relaxed_in": "r²SCAN", "starting_structure": "a calculated one from the Alexandria database"}, "values": {"filled_shells": {"Ni 3d": {"electrons_per_atom": 8.7, "centre_eV": -2.4, "lower_mark_eV": -4.0, "upper_mark_eV": -1.3}, "Ru 4d": {"electrons_per_atom": 7.5, "centre_eV": -2.22, "lower_mark_eV": -4.8, "upper_mark_eV": -0.9}, "Te 5s": {"electrons_per_atom": 1.8, "centre_eV": -11.89, "lower_mark_eV": -13.4, "upper_mark_eV": -7.9}, "Te 5p": {"electrons_per_atom": 4.1, "centre_eV": -3.75, "lower_mark_eV": -6.4, "upper_mark_eV": -1.2}}, "states_at_the_fermi_level_per_eV_per_atom": 0.088, "mean_states_per_eV_per_atom_in_ranges_from_the_fermi_level": {"−1.5 to 0 eV": 0.67, "−0.3 to 0 eV": 0.45, "0 to 0.3 eV": 0.034, "0 to 1.5 eV": 0.41}, "shares_at_the_fermi_level_percent": {"Te 5p": 52, "Ru 4d": 29, "Ni 3d": 13, "Te 5s": 3, "the rest": 3}, "states_at_the_fermi_level_per_eV_per_atom_of_its_element": {"Ni 3d": 0.07, "Ru 4d": 0.15, "Te 5s": 0.003, "Te 5p": 0.069}}, "ground_state": {"method": "r²SCAN", "program": "our DFT code", "energy_above_hull_meV_per_atom": 49, "magnetic_order": "antiferromagnetic"}, "notes_on_the_results": {"notes": ["Averaged over about 0.1 eV, the curve that gives the ranges' means has 0.188 at its own Fermi level, so the figures at the Fermi level depend much on how the states are smeared and sampled.", "Within 1.5 eV of the Fermi level the density of states, per eV and atom and averaged over about 0.1 eV, is highest (1.27) at −1.15 eV. Within 1.5 eV of the Fermi level it is lowest (0.033) at +0.15 eV."]}, "run_times": {"this_property": ["Our DFT code, r²SCAN single point with density of states (12 atoms, 6×6×6 k-mesh, 10×10×10 k-mesh for the density of states, spin-polarised): 3.5 min on 16 vCPUs (AMD EPYC)."]}}